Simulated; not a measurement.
{"formula": "HfO2", "space_group": "Pbca", "property": "point defect", "of": {"defect": "Hf vacancy"}, "method": {"name": "r²SCAN supercell at one k-point, searched from several starting structures in PBEsol, corrected for its size, and set against HSE06's band edges, with the energies of the states that are stable or nearly so from a larger supercell of 192 atoms", "program": "VASP 6.6.1, with our DFT code for the band edges and the permittivity, and pydefect 0.10.1 for the correction", "known_error": "This sort of defect wasn't checked systematically, but donors' levels deeper than 0.1 eV were 0.4 eV from measured ones on average, and anion vacancies' 0.6 eV, and localised holes were up to 0.8 eV too deep; formation energies were 0.5 eV off for Schottky and Frenkel pairs, nearly all in halides, and a like calculation of neutral oxygen vacancies was 0.8 eV off; those tests had no larger supercell."}, "notes": ["Charges from +4 to −4 were calculated, in a supercell of 96 atoms whose images lie 10.5 Å apart. There, at one mean-value k-point, away from Γ, VASP relaxed 99 defect structures with PBEsol, and then, with r²SCAN, the best at each charge that the defect held. A relaxation stops, often at its first step in the second functional, once it is predicted to gain under 4 meV more in the first or 8 meV in the second, and that gain is counted. One that runs out of steps may have up to 50 meV left. The size correction (after Kumagai and Oba) uses a static permittivity of 19 to 23 by axis.", "At a charge of −2 or above, the vacancy's holes can bond the anions around it in many ways. So further starting structures brought those anions together, or moved one towards the empty site. The most promising new structures, if any, were also relaxed in r²SCAN, and count where it finds them clearly lower. A still lower one isn't ruled out.", "The remaining notes are on the crystal's structure and ground state.", "The measured crystal that matches it was made under high pressure, and may be only metastable at normal pressure.", "A real form can lie above another if it is made at high pressure or temperature. DFT can also misrank two forms, as r²SCAN puts rutile above anatase, and hcp Co above bcc.", "The gap in r²SCAN is typically 20 to 30% too narrow, by our tests."], "caution": "Some of these results are doubtful; see the notes after them.", "structure": {"cell": {"a": 5.063, "b": 10.012, "c": 5.23}, "sites": [["Hf", "8c", 0.2453, 0.1155, 0.0351], ["O", "8c", 0.0023, 0.0229, 0.7385], ["O", "8c", 0.1275, 0.7102, 0.3742]], "relaxed_in": "r²SCAN", "starting_structure": "a measured one from the Crystallography Open Database"}, "values": {"host_band_gap_eV": 5.97, "stable_charges": null, "transition_levels": [{"charges": "+3/+1", "above_valence_band_eV": 0.97, "below_conduction_band_eV": 5.0}, {"charges": "+1/0", "above_valence_band_eV": 1.08, "below_conduction_band_eV": 4.89}, {"charges": "0/-1", "above_valence_band_eV": 1.41, "below_conduction_band_eV": 4.56}, {"charges": "-1/-2", "above_valence_band_eV": null, "below_conduction_band_eV": null}, {"charges": "-2/-3", "above_valence_band_eV": null, "below_conduction_band_eV": null}, {"charges": "-3/-4", "above_valence_band_eV": 2.1, "below_conduction_band_eV": 3.87, "kind": "hole localised at the defect"}], "formation_energy_with_fermi_level_at_valence_band_top_eV": {"+4": 4.43, "+3": 4.18, "+2": 5.16, "+1": 6.13, "0": 7.21, "-1": 8.62, "-2": null, "-3": 12.2, "-4": 14.3}, "formation_energy_with_fermi_level_in_mid_gap_eV": 2.36, "growth_for_these_energies": {"favours_the_defect": "most", "chemical_potentials_from_elements_at_0_K_eV": {"Hf": -9.16}, "in_equilibrium_with": ["O₂ gas at 1000 K and 1 bar"]}, "opposite_growth": {"chemical_potentials_from_elements_at_0_K_eV": {"Hf": -0.07}, "in_equilibrium_with": ["solid Hf₆O (structure by analogy)"], "adds_to_formation_energy_eV": 9.09}, "unpaired_electrons": {"+3": 1, "+1": 1, "0": 0, "-1": 1, "-2": 0, "-3": 1, "-4": 0}, "capture_of_a_carrier": {"charge_before": -3, "captures": "electron", "zero_phonon_line_eV": 3.87, "relaxation_energy_eV": 1.4, "mean_phonon_energy_meV": 55, "huang_rhys_factor": 25.4, "classical_barrier_to_nonradiative_capture_eV": 1.09, "emission_peak_if_radiative_eV": 2.47, "emission_width_at_300_K_eV": 0.74}}, "ground_state": {"method": "r²SCAN", "program": "our DFT code", "energy_above_hull_meV_per_atom": 15, "magnetic_order": "none"}, "notes_on_the_results": {"notes": ["Aligned by the mean electrostatic potential, HSE06's valence-band top lies 0.72 eV below r²SCAN's, and its conduction-band bottom 0.46 eV above r²SCAN's, whose gap is 4.79 eV with the supercell's settings. These values leave out spin–orbit coupling, which hardly changes the ground state's gap. Unless it is said below, a deep level stays put while those edges move, so its depth changes by that edge's shift.", "With r²SCAN, VASP also relaxed the states that are stable or nearly so in a larger supercell, of 192 atoms whose images lie 14.2 Å apart, and corrected them likewise. That changed their energies by +0.18 eV at +4, +0.23 eV at +3, +0.03 eV at +2, +0.14 eV at +1, +0.06 eV at 0, 0.00 eV at −1, +0.01 eV at −2, +0.02 eV at −3, +0.01 eV at −3 with the hole trapped and −0.04 eV at −4. The results include those changes, while the structures, the relaxation that follows a capture and any other state's energy are the first cell's. Counting from the valence-band top, the first cell alone gave (+3/+1) at 1.02 eV; (+1/0) at 1.16 eV; (0/−1) at 1.47 eV; (−1/−3) unsettled at 1.78 eV; (−3/−4) at 2.15 eV.", "The level (+3/+1) takes more than one electron at once, but there the charge +2 lies 0.01 eV higher, so near that a negative U isn't shown. The charges' crossing (−1/−4) lies 1.89 eV above the valence-band top. At the level (−3/−4) the hole is localised on a single O (one with 2 Hf neighbours). Its energy is taken from the orbital that it empties, in the distorted cell with that orbital filled, since r²SCAN would spread it out, and moves with the valence-band top from r²SCAN to HSE06.", "At a charge of −4, its 7 nearest O (at first 2.04 to 2.21 Å away) move about 0.2 Å outwards. At a charge of −1, with one unpaired electron and 86% of the atoms' spin on two O, one O atom nearby moves 1.0 Å, and then has 1 O at 1.37 Å. At a charge of 0, one O atom nearby moves 1.8 Å, and then has 2 O at 1.49 Å. At a charge of +1, with one unpaired electron and 76% of the atoms' spin on three O, one O atom nearby moves 2.7 Å, into the empty site, and then has 2 O at 1.38 to 1.43 Å. At a charge of +3, with one unpaired electron and 80% of the atoms' spin on two O, one O atom nearby moves 2.7 Å, into the empty site, and then has 2 O at 1.34 to 1.40 Å, and 5 atoms have between them formed 3 O–O bonds of 1.34 to 1.49 Å. At a charge of −3 the defect has the localised hole. 66% of its orbital is on one O, with 17% on another O nearby. The first O's 2 bonds to Hf, of 1.97 Å, lengthen by 0.13 Å.", "At a charge of +4 it or the atoms near it can rearrange, but the best such structure that was found misses being stable by 0.25 eV where it comes nearest: one O atom nearby moves 1.8 Å, into the empty site, and then has 2 O at 1.37 to 1.51 Å, while 2 other O atoms move 1.1 to 1.5 Å, and 6 atoms have between them formed 4 O–O bonds of 1.37 to 1.51 Å.", "At a charge of −3 the defect can capture an electron from the conduction-band bottom, which frees 3.87 eV. The atoms then move, by 3.1 amu^½ Å in mass-weighted distance, and give 1.40 eV to phonons, so the emission peaks at 2.47 eV. Of that relaxation, 0.28 eV is the correction for the cell's size, mostly for the ions' polarisation beyond it. The motion and its forces are only those within the cell. By the forces that set off that motion, the phonons' mean energy is 55 meV, and so the Huang–Rhys factor is 25. That makes the band 0.66 eV wide at half its height in the cold, and 0.74 eV at 300 K. The two states' parabolas cross 1.1 eV up, which is the classical barrier to capture without light. Any error in HSE06's gap passes into these energies. Stiff modes rule the phonons' mean energy, so the Huang–Rhys factor is a lower bound. In our tests in GaN, this method's emission peaks were 0.15 to 0.9 eV too low.", "The closed shell at a charge of −2 came out unstable beside a stable open one, from whose structure it wasn't started. So a lower form or spin of it may have been missed, and its energy and levels aren't settled. By this method a hole also traps itself in the perfect crystal, by 0.63 eV, so no more than the rest of its depth binds it to the defect.", "These numbers aren't settled, and are only for information. The charges that came out stable are +3, +1, 0, −1, −3 and −4. With the Fermi level at the valence-band top, the formation energy came out at 10.54 eV at a charge of −2. Counted from the valence-band top, the runs put the level (−1/−3) at 1.79 eV.", "O₂ is taken as no richer than at 1000 K and 1 bar, and all else is at 0 K. With the Fermi level less than 2.39 eV below the conduction-band bottom its energy is below zero, so it would form until it had pushed the Fermi level back.", "The size correction reaches 2.3 eV in the first supercell, so the energy at a charge of −4 is less sure. Its structure at a charge of −2 isn't described here, and may differ by bonds that are broken or made. Only the nearest neighbours are listed, so longer bonds may be left out. HSE06 often makes so wide a gap too narrow, by a few tenths of an eV or, in the widest, by over 2 eV, so levels may lie further from one edge or both than is given, and one just inside the true gap may be missed. The edges' error also passes into the formation energies of charged states, and of those with a shallow or localised carrier.", "The remaining notes are on the crystal's structure and ground state.", "The crystal lies 15 meV per atom above another structure of this formula, a measured one (COD 1528988) in space group P2_1/c."]}, "run_times": {"this_property": ["Our DFT code, r²SCAN single point (24 atoms, 48 k-points): 27 s on 4 vCPUs (AMD EPYC 7R43).", "Our DFT code, HSE06 single point with band energies (24 atoms, 18 k-points, bands at 8 k-points): 4.3 min on 16 vCPUs (Intel Xeon).", "Our DFT code, r²SCAN single point with band energies (24 atoms, 64 k-points, bands at 4 k-points): 20 s on 4 vCPUs (AMD EPYC).", "Our DFT code, r²SCAN DFPT Γ-point phonons, permittivity and Born charges with their ground state (24 atoms, 48 k-points, further k-points of its own for the field's response): 2.5 min on 4 vCPUs (AMD EPYC 9R05).", "pydefect, finite-size charge corrections, 108 runs: 2 to 4 s each on 4 vCPUs, summing to 4.0 min.", "Its runs, timed or not, include those on the perfect crystal, and any on an element, but not those behind its hull of competing phases."]}}